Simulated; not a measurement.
{"formula": "Rb3Co2F9", "space_group": "C2", "property": "electric field gradients and quadrupole couplings", "method": {"name": "r²SCAN+U (U = 2.3 eV on Co)", "program": "dft", "known_error": "In our tests on 74 crystals, none a known magnet or with a U, 83 quadrupole couplings lay typically 10% from the measured ones, but small ones can be far off, and in four salts with nearly degenerate d orbitals Fe's Mössbauer splittings were mostly 1.6 to 3 times too large."}, "notes": ["The gradients are for atoms at rest. Vzz is the tensor's principal value of largest size. A coupling is the size of eQVzz/h, for the isotope's tabulated quadrupole moment Q (Stone, IAEA, INDC(NDS)-0833, 2021). A site's number counts its element's sites in the structure's order.", "The gradients are those of the magnetic state, whose order, uneven filling of the orbitals or slight distortion can give a site a gradient or an asymmetry that the structure's symmetry forbids. Where it makes a site's atoms differ, the largest is given. An NQR line leaves out the hyperfine field of that order, which would split it.", "The remaining notes are on the crystal's structure and ground state.", "In our tests on five chlorides and bromides, the gap in r²SCAN with a U was up to 1.5 eV too narrow. We have tested no fluoride, whose gap may be several eV too narrow.", "r²SCAN+U can choose the wrong magnetic order, or give one to a crystal that really has none.", "With a U, an order of the d orbitals can distort a crystal far more than it really does."], "caution": "The crystal's structure or ground state is in some doubt; see the notes after the results.", "values": {"sites": {"Rb1": {"Vzz_1e21_V_per_m2": -3.87, "asymmetry": 0.07, "isotope": "87Rb", "quadrupole_coupling_size_MHz": 12.5, "highest_NQR_line_MHz": 6.26}, "Rb2": {"Vzz_1e21_V_per_m2": 1.85, "asymmetry": 0.54, "isotope": "87Rb", "quadrupole_coupling_size_MHz": 5.96, "highest_NQR_line_MHz": 3.12}, "Co": {"Vzz_1e21_V_per_m2": 20.5, "asymmetry": 0.29, "Vzz_axis": "at 33° to its shortest bond (to F)", "isotope": "59Co", "quadrupole_coupling_size_MHz": 208, "highest_NQR_line_MHz": 44.2}, "F1": {"Vzz_1e21_V_per_m2": 12.1, "asymmetry": 0.01}, "F2": {"Vzz_1e21_V_per_m2": 8.49, "asymmetry": 0.17}, "F3": {"Vzz_1e21_V_per_m2": 8.73, "asymmetry": 0.49}, "F4": {"Vzz_1e21_V_per_m2": 8.61, "asymmetry": 0.34}, "F5": {"Vzz_1e21_V_per_m2": 11.9, "asymmetry": 0.04}}}, "structure": {"cell": {"a": 10.148, "b": 5.84, "c": 7.43, "beta": 90.15}, "sites": [["Rb", "2a", 0, 0, 0], ["Rb", "4c", 0.1663, 0.5111, 0.6377], ["Co", "4c", 0.1668, 0.5047, 0.1556], ["F", "2a", 0, 0.502, 0], ["F", "4c", 0.0884, 0.2797, 0.2881], ["F", "4c", 0.0913, 0.7366, 0.2951], ["F", "4c", 0.18, 0.0131, 0.7104], ["F", "4c", 0.2462, 0.7403, 0.9949]], "relaxed_in": "r²SCAN+U (U = 2.3 eV on Co)", "starting_structure": "a calculated one from the Alexandria database"}, "ground_state": {"method": "r²SCAN+U", "program": "dft", "energy_above_hull_meV_per_atom": 27, "magnetic_order": "antiferromagnetic"}, "notes_on_the_results": {"notes": ["By Löwdin's projections, Co's d orbitals hold 6.75 electrons, and dxy + dx²−y² − (dxz + dyz)/2 − dz² is +0.74, with z along the axis of Vzz. These counts move charge from anions to cations, so they compare only between sites with like neighbours, and to about 0.03 electron. A positive imbalance makes Vzz more positive, but uneven p orbitals, which aren't counted, often outweigh it.", "The remaining notes are on the crystal's structure and ground state.", "The crystal's relaxation began in space group P-3m1 with 14 atoms in the primitive cell, and didn't keep that symmetry.", "The electrons with a U may settle in several states, and this is the lowest that a search found in this cell."]}, "run_times": {"this_property": ["r²SCAN+U single point with electric field gradients (14 atoms, 180 k-points, spin-polarised): 97 s on 16 vCPUs (Intel Xeon).", "r²SCAN+U single point (14 atoms, 180 k-points, spin-polarised): 1.7 min on 16 vCPUs (Intel Xeon).", "Together these used 53 vCPU-minutes."]}}